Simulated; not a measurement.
{"step": "CH3Cl* → CH3* + Cl*", "face": "ScSi(010)", "about": "Part of a network of reactions for the thermal atomic layer deposition of ScSi on itself. The slab was cut from the crystal at rev-vdW-DF2's lattice (a = 3.975, b = 9.870, c = 3.658 Å), and is 7.6 Å thick, with its lowest 50% of atoms held and Sc and Si outermost. In rev-vdW-DF2 it had the lowest surface energy of 26 endings of 9 low-index faces that aren't polar, each in its smallest cell, at chemical potentials midway between those of the film's equilibria with its two neighbouring solids. In rev-vdW-DF2's tests of this slab with Cl, CO and an adatom, a finer k-mesh than the energies' moved an energy of adsorption by up to 0.01 eV (0.6%), a wider cell (where the site was the same) by 0.007 eV (0.3%), and more held layers by 0.02 eV (1.1%), where the percentages are of those energies' mean size. Its low work function can bring the program's warning of density in the vacuum, but 7.5 Å more vacuum moved the energies of HN(CH₃)₂, CH₃ and Br by at most 0.001 eV (0.1% of their binding).", "method": "Plane-wave PAW DFT in our DFT code. rev-vdW-DF2 made the structures and vibrations, from starts that learned potentials proposed, and r²SCAN+rVV10, optB88-vdW and RPBE are single points on those structures. optB88-vdW is close kin to rev-vdW-DF2, so their agreement shows little, and RPBE has no dispersion, so it binds large fragments too weakly. A star marks what is adsorbed. Each fragment is alone in its cell on a clean face, where a film that grows is crowded and rough. Energies are electronic, with no zero-point energy unless they say so. The slab is Sc32Si32, with its lowest 32 atoms held, in a cell of 1.16 nm² by 25 Å, with a dipole correction. Its k-mesh is 2×2 shifted for structures and 3×3 for energies, which are extrapolated from a Gaussian smearing of 0.2 eV. Each energy had a search for lower electronic states. rev-vdW-DF2's also tested for a magnet, and the other methods have spin only where it found one. Wavenumbers are with the slab held still, so by the reduced mass the stretch of a bond to one of its atoms is too low, by up to about half where that atom is much the lighter. Reactants and products are each at their lowest found, and apart, from runs that aren't among those timed here. Free molecules and solids were relaxed in rev-vdW-DF2 too, in cells and meshes of their own, and each method has one cutoff for them and the slab. Atoms count as bonded within 1.22 times the sum of their covalent radii plus 0.1 Å, and hollows of different stacking aren't told apart.", "search": "The learned potential PET-MAD began 18 scans and 40 guesses with the bonds half made, and refined the lowest, which it also tried at 24 other places. Another learned potential climbed from 32 copies of the lowest tops. DFT tried 3 of the lowest paths, and a lower one may exist. Moves between sites and conformers are taken to be faster than the step. One calculator jumped between all these structures, which is the likely cause of any warning on its trajectory's energy.", "known_errors": ["Against 15 barriers of small molecules on Ru, Rh, Ir and NiAl, derived from measurements (three are those of functionals that match molecular beams, one of them RPBE), the mean absolute error was 0.41 eV (46% of the mean size) in rev-vdW-DF2, 0.50 (55%) in r²SCAN+rVV10, 0.35 (39%) in optB88-vdW and 0.16 (18%) in RPBE. On average rev-vdW-DF2 put the 7 from the gas 0.56 eV (77%) too low, the 5 splittings on the surface 0.29 eV (31%) too low and the 3 recombinations 0.28 eV (22%) too high. In rev-vdW-DF2, 29 differences between them of over 0.2 eV (0.87 on average) were 58% off, and 86% had the right sign. So rev-vdW-DF2 missed our pass mark (0.2 eV and 25%, with differences under 50% off and 85% right in sign). RPBE met it. Trends between faces are barely tested. No measured case had a halogen, a precursor or a large ligand, or was on Mo or a silicide.", "A random 162 steps were searched again on PET-MAD alone, about three times as hard and from another seed. In rev-vdW-DF2 its top was over 0.1 eV lower (about 14% of a typical barrier) in 24, and that much higher in 11. Only 10 of the lower ones were converged saddles that lead to the products, and those were at most 0.5 eV lower.", "As a test of the program alone, VASP made r²SCAN+rVV10 single points on the same structures for 1099 steps of smaller fragments without spin. Its barriers differed from our DFT code's by a mean 0.004 eV (0.6% of their mean size), and by at most 0.03."], "outcome": "The top is a saddle that was converged on DFT's forces, with a negative curvature along its mode. DFT relaxations from its two sides gave the structures before and after it. Those could stop at 0.05 eV/Å, so either may be a shelf and no true minimum.", "top_above_the_reactants_eV": {"rev-vdW-DF2": 0.1, "r²SCAN+rVV10": 0.16, "optB88-vdW": 0.08, "RPBE": 0.23, "range": "0.15 eV, 105% of their mean size (0.08 eV without RPBE)"}, "top_above_the_free_molecule_eV": {"rev-vdW-DF2": -0.51, "r²SCAN+rVV10": -0.5, "optB88-vdW": -0.59, "RPBE": 0.08, "range": "0.67 eV, 160% of their mean size (0.09 eV without RPBE)", "signs": "differ, but only by RPBE's"}, "reaction_energy_eV": {"rev-vdW-DF2": -2.65, "r²SCAN+rVV10": -2.85, "optB88-vdW": -2.75, "RPBE": -2.58, "range": "0.27 eV, 10% of their mean size (0.20 eV without RPBE)", "signs": "agree"}, "rates": {"about": "By transition-state theory, at kT/h over the highest in free energy of the top and the two sides, with no tunnelling, diffusion or count of equivalent paths. Where two fragments meet, a constant is per site, and is to be multiplied by both coverages. The adsorbate's atoms vibrate harmonically on a rigid slab, with imaginary modes and those under 50 cm⁻¹ raised to that, which understates the entropy of what is loosely bound.", "°C": [200, 300, 400], "forward": {"rev-vdW-DF2_zero_point_change_to_the_top_eV": -0.06, "rev-vdW-DF2_prefactor_over_the_top_at_300_°C_per_s": "1.3e+12", "log10_rate_constant_per_s": {"rev-vdW-DF2": [11.7, 11.8, 11.9], "r²SCAN+rVV10": [11.1, 11.3, 11.5], "optB88-vdW": [11.9, 12.0, 12.0], "RPBE": [10.3, 10.7, 10.9], "range": [1.6, 1.3, 1.1], "range_without_RPBE": [0.8, 0.7, 0.5]}}, "backward": {"rev-vdW-DF2_zero_point_change_to_the_top_eV": 0.04, "rev-vdW-DF2_prefactor_over_the_top_at_300_°C_per_s": "7.6e+12", "log10_rate_constant_per_s": {"rev-vdW-DF2": [-16.9, -11.7, -8.0], "r²SCAN+rVV10": [-19.6, -13.9, -9.9], "optB88-vdW": [-17.7, -12.4, -8.6], "RPBE": [-17.5, -12.2, -8.5], "range": [2.7, 2.2, 1.9], "range_without_RPBE": [2.7, 2.2, 1.9]}}, "from_the_gas": {"about": "Of an ideal gas that is trapped at every collision, and then either leaves or takes this step, on 15 sites a nm².", "collisions_per_site_and_s_at_10_Pa": [11000.0, 10000.0, 9500.0], "log10_chance_per_collision": {"rev-vdW-DF2": [0.0, 0.0, 0.0], "r²SCAN+rVV10": [0.0, 0.0, 0.0], "optB88-vdW": [0.0, 0.0, 0.0], "RPBE": [-3.5, -3.2, -3.0], "range": [3.5, 3.2, 3.0], "range_without_RPBE": [0.0, 0.0, 0.0]}}}, "in_rev-vdW-DF2": {"apart": {"CH3Cl*": "Cl to 1 Sc", "CH3*": "C to 2 Sc", "Cl*": "Cl to 2 Sc"}, "along_the_path": {"before": {"eV_against_the_top_on_the_structures_mesh": -0.07, "parting_C1–Cl5_Å": 1.84, "bonded": "Cl to 1 Sc"}, "top": {"eV_against_the_top_on_the_structures_mesh": 0.0, "parting_C1–Cl5_Å": 2.0, "bonded": "Cl to 1 Sc"}, "after": {"eV_against_the_top_on_the_structures_mesh": -2.58, "parting_C1–Cl5_Å": 5.47, "bonded": "C to 2 Sc; Cl to 1 Sc"}}, "at_the_top": {"bonds_to_the_slab_Å": {"Cl5–Sc(s)": [2.58]}, "own_bonds_Å": {"C1–H2": 1.1, "C1–H3": 1.09, "C1–H4": 1.1, "C1–Cl5": 2.0}, "bader_charge_e": -0.38, "bader_charges_e": {"C1": -0.05, "H2": 0.02, "H3": 0.06, "H4": 0.02, "Cl5": -0.43}, "work_function_eV": {"clean": 2.93, "with_it": 3.03}, "d_band_centre_of_the_bonded_atoms_when_clean_eV": 1.38, "largest_move_of_a_slab_atom_Å": 0.1, "wavenumbers_cm-1": "257i 53 57 116 168 183 277 753 832 1075 1388 1424 2875 3009 3093", "structure_Å": "C1 0.00 0.00 2.71; H2 -0.51 0.83 2.21; H3 0.17 0.18 3.78; H4 0.87 -0.44 2.21; Cl5 -1.36 -1.47 2.63; Sc(s) -1.71 -1.86 0.10"}}, "notes": ["No barrier was sought between the gas and its adsorbed state."], "run_times": ["a search for a fragment's poses with the learned potential PET-MAD (69 atoms): 139 s on 16 vCPUs (AMD EPYC).", "a search for a step's saddles with the learned potential PET-MAD (69 atoms): 839 s on 16 vCPUs (AMD EPYC).", "rev-vdW-DF2 search for a saddle and its ends in our DFT code, with the learned potential PET-MAD choosing the steps (69 atoms): 1,346 s on 16 vCPUs (Intel Xeon).", "rev-vdW-DF2 relaxation of a slab in our DFT code (64 atoms): 66 s on 16 vCPUs (Intel Xeon).", "rev-vdW-DF2 single point on a slab in our DFT code, with a search for lower electronic states, 3 runs (64 to 69 atoms): 26 to 963 s each on 16 vCPUs (AMD EPYC, Intel Xeon).", "r²SCAN+rVV10 single point on a slab in our DFT code, with a search for lower electronic states, 2 runs (64 to 69 atoms): 99 to 112 s each on 16 vCPUs (AMD EPYC).", "optB88-vdW single point on a slab in our DFT code, with a search for lower electronic states, 2 runs (64 to 69 atoms): 34 to 103 s each on 16 vCPUs (AMD EPYC).", "RPBE single point on a slab in our DFT code, with a search for lower electronic states, 2 runs (64 to 69 atoms): 44 to 48 s each on 16 vCPUs (Intel Xeon).", "searches for saddles and their ends with a learned potential, and not DFT (69 atoms): 35 s on one shared H100.", "rev-vdW-DF2 force constants of an adsorbate by finite differences in our DFT code (69 atoms): 762 s on 16 vCPUs (AMD EPYC)."]}